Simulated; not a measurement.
{"formula": "Cu2InGaS4", "space_group": "I-42m", "property": "infrared spectrum", "method": {"name": "r²SCAN, from the harmonic vibrations at Γ and the Born charges", "program": "dft", "known_error": "In our tests of r²SCAN on 200 measured infrared and Raman lines of 41 crystals, half of the frequencies were within 1.6% and nine in ten within 7%, soft ones worst, but no intensity was compared with a measurement."}, "notes": ["By symmetry, the optical modes are 2A1 + 2B1, seen in Raman spectra alone; 4B2 + 6E, seen in both Raman and infrared spectra; and A2, seen in neither.", "Only a few kinds of bond are examined in naming a mode's motion, so it may also stretch others.", "The lines are at their harmonic, transverse frequencies. Stability away from Γ wasn't calculated. Intensities are areas, averaged over directions and for a mole of the formula as it's written. A relative one has the largest as 100, and is null where symmetry forbids the line. Brackets give the direction of the field that is absorbed. Only the main shares of the kinetic energy are given.", "The remaining notes are on the crystal's structure and ground state.", "r²SCAN puts Cu's and Ag's filled d levels too high, so such a compound's gap is typically 0.6 to 1.1 eV too narrow, and can close."], "caution": "Some of these results are doubtful; see the notes after them.", "structure": {"cell": {"a": 5.427, "c": 10.775}, "sites": [["Cu", "4d", 0, 0.5, 0.25], ["In", "2a", 0, 0, 0], ["Ga", "2b", 0, 0, 0.5], ["S", "8i", 0.2346, 0.2346, 0.3672]], "relaxed_in": "r²SCAN", "starting_structure": "a calculated one from the Alexandria database"}, "values": {"infrared_active_lines": 10, "strongest_line_cm-1": 241, "its_intensity_km_per_mol": 533, "total_intensity_km_per_mol": 1905, "highest_polar_longitudinal_frequency_cm-1": 364, "lines": [{"frequency_cm-1": 73, "symmetry": "E (⊥ c)", "relative_intensity": 3, "raman_active": true, "kinetic_energy": "Cu 46%, In 34%"}, {"frequency_cm-1": 82, "symmetry": "B1", "relative_intensity": null, "raman_active": true, "kinetic_energy": "Cu 92%"}, {"frequency_cm-1": 93, "symmetry": "B2 (∥ c)", "relative_intensity": 0, "raman_active": true, "kinetic_energy": "In 54%, Ga 30%"}, {"frequency_cm-1": 106, "symmetry": "E (⊥ c)", "relative_intensity": 0, "raman_active": true, "kinetic_energy": "Cu 69%, Ga 17%"}, {"frequency_cm-1": 151, "symmetry": "B2 (∥ c)", "relative_intensity": 3, "raman_active": true, "kinetic_energy": "Cu 67%, Ga 19%", "motion": "stretches Cu–S"}, {"frequency_cm-1": 166, "symmetry": "E (⊥ c)", "relative_intensity": 2, "raman_active": true, "kinetic_energy": "Ga 36%, Cu 33%, In 22%"}, {"frequency_cm-1": 241, "symmetry": "E (⊥ c)", "relative_intensity": 100, "raman_active": true, "kinetic_energy": "S 72%, Cu 21%", "motion": "stretches Cu–S"}, {"frequency_cm-1": 280, "symmetry": "A2", "relative_intensity": null, "raman_active": false, "kinetic_energy": "S 100%", "motion": "stretches Cu–S"}, {"frequency_cm-1": 298, "symmetry": "B1", "relative_intensity": null, "raman_active": true, "kinetic_energy": "S 92%", "motion": "stretches Cu–S"}, {"frequency_cm-1": 306, "symmetry": "E (⊥ c)", "relative_intensity": 71, "raman_active": true, "kinetic_energy": "S 85%"}, {"frequency_cm-1": 308, "symmetry": "B2 (∥ c)", "relative_intensity": 79, "raman_active": true, "kinetic_energy": "S 64%, Ga 20%, In 15%"}, {"frequency_cm-1": 313, "symmetry": "A1", "relative_intensity": null, "raman_active": true, "kinetic_energy": "S 100%"}, {"frequency_cm-1": 328, "symmetry": "A1", "relative_intensity": null, "raman_active": true, "kinetic_energy": "S 100%", "motion": "stretches Ga–S"}, {"frequency_cm-1": 329, "symmetry": "E (⊥ c)", "relative_intensity": 92, "raman_active": true, "kinetic_energy": "S 80%, Ga 20%", "motion": "stretches Ga–S"}, {"frequency_cm-1": 361, "symmetry": "B2 (∥ c)", "relative_intensity": 7, "raman_active": true, "kinetic_energy": "S 83%, Ga 16%", "motion": "stretches Ga–S"}]}, "ground_state": {"method": "r²SCAN", "program": "dft", "energy_above_hull_meV_per_atom": 3, "magnetic_order": "none"}, "notes_on_the_results": {"notes": ["The second strongest line, at 329 cm⁻¹, is 92% as strong as the strongest, so a small error could make them change places.", "The Born charges, as means over directions and each element's atoms, are 0.77 for Cu, 2.96 for In, 2.69 for Ga and −1.79 for S. A line's dipole needn't follow from the mean Born charges, since their principal values run from −2.65 to −1.12 for S."]}, "run_times": {"this_property": ["r²SCAN DFPT Γ-point phonons, permittivity and Born charges with their ground state (8 atoms, 245 k-points, further k-points of its own for the field's response): 65 s on 16 vCPUs (Intel Xeon)."]}}